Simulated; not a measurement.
{"formula": "K4SnO4", "space_group": "P-1", "property": "band gap under pressure", "method": {"name": "r²SCAN, from cells of slightly less and more volume with the shape and atoms relaxed, at 0 K", "program": "dft", "known_error": "In our tests of r²SCAN on nine mostly stiff crystals without moments, the gap's dE/d ln V was on average 1.0 eV from the measured one and its dE/dP 7 meV per GPa, though a soft crystal's error per GPa can be many times that."}, "notes": ["The slopes leave out spin–orbit coupling, which can change them.", "The remaining notes are on the crystal's structure and ground state.", "The gap in r²SCAN is typically 20 to 30% too narrow, by our tests."], "values": {"gap_slope_with_pressure_meV_per_GPa": 61.0, "gap_slope_with_log_volume_eV": -2.31, "least_direct_gap_slope_with_log_volume_eV": -2.49, "hydrostatic_bulk_modulus_GPa": 37.8}, "structure": {"cell": {"a": 6.502, "b": 6.516, "c": 9.736, "alpha": 71.77, "beta": 79.76, "gamma": 67.15}, "sites": [["K", "2i", 0.2224, 0.4604, 0.1157], ["K", "2i", 0.2417, 0.2622, 0.5258], ["K", "2i", 0.2573, 0.9129, 0.3314], ["K", "2i", 0.2746, 0.0112, 0.9409], ["Sn", "2i", 0.2785, 0.6549, 0.7467], ["O", "2i", 0.0327, 0.7964, 0.8787], ["O", "2i", 0.1324, 0.66, 0.585], ["O", "2i", 0.4641, 0.3419, 0.8544], ["O", "2i", 0.4679, 0.8468, 0.6921]], "relaxed_in": "r²SCAN", "starting_structure": "a measured one from the Crystallography Open Database"}, "ground_state": {"method": "r²SCAN", "program": "dft", "energy_above_hull_meV_per_atom": 0, "band_gap_eV": 2.98, "band_gap_with_spin_orbit_eV": 2.98, "magnetic_order": "none"}, "notes_on_the_results": {"notes": ["With 2% less and more volume (steps of 0.02 in ln V), and the shape and atoms relaxed, the pressure changes by +0.79 and −0.72 GPa, which is a bulk modulus of 37.8 GPa. Each 1% of volume changes a by 0.32%, b by 0.26% and c by 0.40%, and the angles too.", "The r²SCAN gap changes by +45 meV when squeezed and by −47 meV when stretched, so dE/d ln V is −2.31 eV and dE/dP is 61.0 meV per GPa.", "The least direct gap changes by +49 meV when squeezed and by −50 meV when stretched, so its dE/d ln V is −2.49 eV and its dE/dP is 65.9 meV per GPa."]}, "run_times": {"this_property": ["r²SCAN relaxation in a fixed cell, 9 runs (18 atoms, 120 k-points): from 18 s (1 step) to 41 s (5 steps) on 16 vCPUs, summing to 4.8 min.", "r²SCAN single point with band energies, 3 runs (18 atoms, 32 k-points): from 11 s (bands at 76 k-points) to 13 s (bands at 82 k-points) on 16 vCPUs (AMD EPYC), summing to 36 s.", "Together these used 87 vCPU-minutes."]}}